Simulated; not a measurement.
{"formula": "Ca2CrSbO6", "space_group": "P2_1/c", "property": "vacancy", "of": {"defect": "Cr vacancy", "charge": 0}, "method": {"name": "r²SCAN+U (U = 1 eV on Cr) supercell, relaxed in a fixed cell", "program": "dft", "known_error": ""}, "notes": ["It is in a ferromagnetic supercell of 80 atoms that repeats every 10.8 Å.", "With a U, the energy of elemental Cr has a shift that is fitted to measured formation enthalpies.", "In the compound the chemical potential of Cr is at most its element's, and wherever it is lower, the vacancy costs less by as much.", "Only the neutral defect was calculated, though in a crystal with a gap a charged one may cost less.", "The values leave out spin–orbit coupling.", "The remaining notes are on the crystal's structure and ground state.", "In our tests on oxides, the gap in r²SCAN with a U missed measured ones by 0.5 eV on average, and was about as often too wide as too narrow.", "r²SCAN+U can choose the wrong magnetic order, or give one to a crystal that really has none."], "values": {"formation_energy_with_its_atom_put_in_its_element_eV": 8.38, "element_as": "Cr's fitted energy", "change_of_net_moment_muB": -6.0}, "structure": {"cell": {"a": 5.404, "b": 5.518, "c": 9.386, "beta": 124.93}, "sites": [["Ca", "4e", 0.2376, 0.0485, 0.7493], ["Cr", "2a", 0, 0, 0], ["Sb", "2d", 0.5, 0, 0.5], ["O", "4e", 0.1593, 0.2044, 0.4542], ["O", "4e", 0.2506, 0.7074, 0.4528], ["O", "4e", 0.3403, 0.0266, 0.251]], "relaxed_in": "r²SCAN+U (U = 1 eV on Cr)", "starting_structure": "a calculated one from the Open Quantum Materials Database"}, "ground_state": {"method": "r²SCAN+U", "program": "dft", "energy_above_hull_meV_per_atom": 0, "magnetic_order": "ferromagnetic"}, "notes_on_the_results": {"notes": ["Relaxing moves the nearest atoms: 6 O by 0.12 Å outwards on average.", "The crystal's gap in r²SCAN+U is 2.27 eV, and the vacancy leaves 3.0 holes in the valence band or near it. Further empty levels lie down to about 0.2 eV under the conduction band. Electrons or holes crowd the band of so small a cell, and an estimate of that, 0.23 eV, has been taken off the energy. Even so, the vacancy's energy can lie 0.5 eV from a lone one's.", "If Cr's charge in the crystal is +3, as was assumed, its vacancy leaves three holes. A U can hold them on single atoms, so relaxations were started with them on chosen atoms, and with none chosen. In the lowest, they go partly to 1 Cr at 5.4 Å and 1 Cr at 5.5 Å from the empty site. The moment within those atoms' spheres is 1.8 to 1.9 μB, against 2.4 in the crystal. Of the three starts, two ended in that state. The start on 1 Cr at 5.4 Å, 1 Cr at 5.5 Å and 1 Cr at 7.7 Å ended with them partly on 1 Cr at 5.4 Å and 1 Cr at 5.5 Å, 0.02 eV higher. No start put a lone hole on a single anion. Other placements may be lower.", "A learned potential (PET-OMat) gave DFT its first guess, and found no other low minimum by pushing the atoms around this vacancy. Four further starting structures for DFT had a new bond between two of the vacancy's anions, or one anion moved into the empty site. Those gave no clearly lower form. Also relaxed: the same site from a starting structure with bonded anions, 1.92 eV higher (its largest move is O's 1.10 Å and its shortest new contact is O–O at 1.44 Å).", "The remaining notes are on the crystal's structure and ground state.", "The gap depends on the magnetic order: on the k-points of the final runs in r²SCAN+U, an order with opposed spins at +2.5 meV per Cr has a gap about 0.3 eV wider than the given order's."]}, "run_times": {"this_property": ["The learned potential PET-OMat, relaxations of a supercell with a vacancy (79 atoms, 1 defect position): 55 s on 16 vCPUs (Intel Xeon).", "r²SCAN+U relaxation in a fixed cell, 16 runs (6 k-points, spin-polarised): from 37 s (80 atoms, 5 steps) to 5.7 min (79 atoms, 22 steps) on 16 vCPUs, summing to 48 min.", "r²SCAN+U single point (20 atoms, 24 k-points, spin-polarised): 20 s on 4 vCPUs (AMD EPYC).", "r²SCAN+U single point, 2 runs (spin-polarised): 11 s (20 atoms, 64 k-points) and 81 s (79 atoms, 16 k-points) on 16 vCPUs (AMD EPYC).", "Together these used 14 vCPU-hours.", "Its runs, timed or not, include those on the perfect crystal, but not any shared ones behind its element's energy."]}}